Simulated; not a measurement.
{"material": "TiNi on diamond(110)", "family": "contacts to diamond", "design": {"semiconductor": "diamond", "face": "(110)", "contact": "TiNi", "termination": null}, "name": "TiNi on diamond(110)", "semiconductor": "diamond", "semiconductor_face": "(110)", "contact": "TiNi", "contact_structure": "relaxed from COD 9010010", "contact_space_group": "P2_1/m", "spin": "none, so any magnetic order is left out", "terminating_element": null, "segregated_element": null, "method": "Periodic cells of alternating semiconductor and contact, each with two interfaces and its own orientation of the contact, which takes the strain. The learned potential PET-MAD chose each cell's endings and arrangement. Our DFT code then relaxed all but the semiconductor's middle in r²SCAN (PAW, 480 eV). A barrier joins r²SCAN's Fermi level to the bulk's HSE06 band edges through the electrostatic potential in that middle, with spin–orbit coupling in the valence edge. It and the interface energy are means of the cell's two interfaces. The interface energy is against the bulk semiconductor and the strained contact, whose strain energy is the learned potential's, at the chemical potentials given, which are in the middle of any range that is left free, and against the pure element for any added atoms. That with no reservoir has each cell at the potentials that favour it least, of those that the two crystals allow. A relaxation has settled once its forces are under 0.12 eV/Å and the next step promises under 0.03 eV, or once they are under 0.35 eV/Å and two steps have gained under 0.03 eV.", "check_against_measurements": {"summary": "This method failed its comparison with measurements on such contacts. Against published hole barriers of 38 contacts on bare or terminated diamond, it was 0.62 eV off (root mean square), and 0.31 eV too high on average. The difference between two contacts or terminations was 0.66 eV off, which ties with the 0.67 eV of predicting none. Compounds and interface energies are unchecked. That comparison came before terminated faces were made to keep their order, and a rerun of most of those cases was no better. The calculated gap is 5.30 eV, against a measured 5.47 (as quoted by Baumann and Nemanich, Journal of Applied Physics 83, 2072, 1998). So these values are this method's, and aren't known to be a real contact's.", "properties": {}}, "notes": ["every interface is clean and at 0 K; the search lets the outer 3 to 4 Å of each crystal mix, which for a reactive metal can take up most or all of the contact, as that may be only 11 Å thick", "the search is short and can miss the lowest arrangement, and the barriers have no image lowering or band bending", "the k-mesh is shifted to leave out the zone's centre, so states at a band's very edge aren't sampled; a negative barrier means that the Fermi level lies in the band, and its size is rough", "VASP supplied the band edges' small steps from the k-mesh to the true extrema, and the spin–orbit shift"], "electron_barrier_eV": 4.26, "hole_barrier_eV": 1.04, "hse06_band_gap_eV": 5.3, "interface_energy_J_per_m2": 2.96, "interface_energy_with_no_reservoir_J_per_m2": 3.21, "values_are": "means over the cells", "cells_without_a_result": 0, "barrier_standard_error_eV": 0.09, "barrier_standard_error_is": "from these cells' scatter", "chemical_potentials_against_the_elements_eV": {"C": 0.0, "Ti": -0.41, "Ni": -0.41}, "cells": [{"contact_face": "(011)", "contact_strains_percent": [0.4, 0.1], "area_angstrom2": 53.8, "formula": "C144Ni24Ti30", "electron_barrier_eV": 4.35, "hole_barrier_eV": 0.95, "interface_energy_J_per_m2": 2.92, "k_mesh": [4, 4, 1], "largest_force_eV_per_angstrom": 0.272, "relaxation_settled": true, "thickest_mixed_layer_angstrom": 0.0, "contact_atoms": 54, "contact_atoms_over_3.6_angstrom_from_the_semiconductors": 34, "structure_from_the_learned_potential": {"lattice_angstrom": [[2.518, 7.121, 0.0], [-7.553, 0.0, 0.0], [-2.968, -2.998, 29.38]], "species": ["Ti", "Ti", "Ti", "Ti", "Ti", "Ti", "Ni", "Ni", "Ni", "Ni", "Ni", "Ni", "Ti", "Ti", "Ti", "Ti", "Ti", "Ti", "C", "C", "C", "C", "C", "C", "C", "C", "C", "C", "C", "C", "C", "C", "C", "C", "C", "C", "C", "C", "C", "C", "C", "C", "C", "C", "C", "C", "C", "C", "C", "C", "C", "C", "C", "C", "C", "C", "C", "C", "C", "C", "C", "C", "C", "C", "C", "C", "C", "C", "C", "C", "C", "C", "C", "C", "C", "C", "C", "C", "C", "C", "C", "C", "C", "C", "C", "C", "C", "C", "C", "C", "C", "C", "C", "C", "C", "C", "C", "C", "C", "C", "C", "C", "C", "C", "C", "C", "C", "C", "C", "C", "C", "C", "C", "C", "C", "C", "C", "C", "C", "C", "C", "C", "C", "C", "C", "C", "C", "C", "C", "C", "C", "C", "C", "C", "C", "C", "C", "C", "C", "C", "C", "C", "C", "C", "C", "C", "C", "C", "C", "C", "C", "C", "C", "C", "C", "C", "C", "C", "C", "C", "C", "C", "Ti", "Ti", "Ti", "Ti", "Ti", "Ti", "Ni", "Ni", "Ni", "Ni", "Ni", "Ni", "Ti", "Ti", "Ti", "Ti", "Ti", "Ti", "Ni", "Ni", "Ni", "Ni", "Ni", "Ni", "Ti", "Ti", "Ti", "Ti", "Ti", "Ti", "Ni", "Ni", "Ni", "Ni", "Ni", "Ni"], "cartesian_positions_angstrom": [[0.214, 6.43, -11.938], [-3.883, 1.757, -11.827], [-5.405, 4.181, -11.622], [-4.103, 6.974, -11.598], [-0.801, 2.087, -11.429], [-2.301, 4.572, -11.498], [-1.915, 6.787, -10.525], [-0.04, 4.232, -10.443], [-6.054, 2.033, -10.398], [1.683, 6.093, -10.056], [-2.419, 1.045, -9.887], [-3.837, 3.236, -9.877], [-3.672, 5.679, -8.854], [-0.404, 5.889, -8.725], [-1.648, 3.194, -8.634], [-0.137, 0.871, -8.573], [-4.748, 1.146, -8.548], [-6.149, 3.665, -8.513], [1.226, 5.384, -6.978], [-5.034, 6.225, -6.98], [-0.007, 2.66, -6.94], [-6.294, 1.788, -6.939], [-2.514, 6.218, -6.95], [-5.04, 2.643, -6.899], [-1.262, 1.813, -6.902], [-1.284, 5.347, -6.888], [-3.773, 1.814, -6.863], [-2.523, 2.648, -6.855], [-3.785, 5.373, -6.873], [-0.015, 6.211, -6.818], [-5.044, 3.58, -5.674], [1.246, 4.449, -5.688], [-5.039, 0.019, -5.684], [-0.008, 3.575, -5.679], [-0.001, 0.005, -5.688], [-6.304, 0.883, -5.677], [-3.78, 4.446, -5.672], [-1.255, 0.881, -5.678], [-1.268, 4.442, -5.664], [-2.522, 3.571, -5.652], [-2.524, 0.022, -5.651], [-3.782, 0.893, -5.648], [-5.04, 6.227, -4.417], [-0.005, 2.67, -4.414], [-6.303, 1.778, -4.407], [-2.527, 6.233, -4.418], [-5.045, 2.668, -4.406], [1.249, 5.346, -4.415], [-3.783, 5.339, -4.404], [-1.266, 5.346, -4.403], [-1.263, 1.78, -4.408], [-0.009, 6.24, -4.399], [-2.521, 2.676, -4.397], [-3.78, 1.785, -4.392], [-2.518, 0.0, -3.147], [-1.259, 4.451, -3.147], [-2.518, 3.561, -3.147], [-3.777, 0.89, -3.147], [-7.553, 0.0, -3.147], [1.259, 4.451, -3.147], [0.0, 3.561, -3.147], [-1.259, 0.89, -3.147], [-5.036, 0.0, -3.147], [-3.777, 4.451, -3.147], [-5.036, 3.561, -3.147], [-6.294, 0.89, -3.147], [-1.259, 1.78, -1.888], [0.0, 6.231, -1.888], [-1.259, 5.341, -1.888], [-2.518, 2.67, -1.888], [-6.294, 1.78, -1.888], [-5.036, 6.231, -1.888], [1.259, 5.341, -1.888], [0.0, 2.67, -1.888], [-3.777, 1.78, -1.888], [-2.518, 6.231, -1.888], [-3.777, 5.341, -1.888], [-5.036, 2.67, -1.888], [0.0, 3.561, -0.629], [-1.259, 0.89, -0.629], [-2.518, 0.0, -0.629], [-1.259, 4.451, -0.629], [-5.036, 3.561, -0.629], [-6.294, 0.89, -0.629], [0.0, 0.0, -0.629], [1.259, 4.451, -0.629], [-2.518, 3.561, -0.629], [-3.777, 0.89, -0.629], [-5.036, 0.0, -0.629], [-3.777, 4.451, -0.629], [1.259, 5.341, 0.629], [0.0, 2.67, 0.629], [-1.259, 1.78, 0.629], [0.0, 6.231, 0.629], [-3.777, 5.341, 0.629], [-5.036, 2.67, 0.629], [-6.294, 1.78, 0.629], [-5.036, 6.231, 0.629], [-1.259, 5.341, 0.629], [-2.518, 2.67, 0.629], [-3.777, 1.78, 0.629], [-2.518, 6.231, 0.629], [-7.553, 0.0, 1.888], [1.259, 4.451, 1.888], [0.0, 3.561, 1.888], [-1.259, 0.89, 1.888], [-5.036, 0.0, 1.888], [-3.777, 4.451, 1.888], [-5.036, 3.561, 1.888], [-6.294, 0.89, 1.888], [-2.518, 0.0, 1.888], [-1.259, 4.451, 1.888], [-2.518, 3.561, 1.888], [-3.777, 0.89, 1.888], [-6.294, 1.78, 3.147], [-5.036, 6.231, 3.147], [1.259, 5.341, 3.147], [0.0, 2.67, 3.147], [-3.777, 1.78, 3.147], [-2.518, 6.231, 3.147], [-3.777, 5.341, 3.147], [-5.036, 2.67, 3.147], [-1.259, 1.78, 3.147], [0.0, 6.231, 3.147], [-1.259, 5.341, 3.147], [-2.518, 2.67, 3.147], [-5.034, -0.004, 4.398], [-5.04, 3.562, 4.392], [-3.779, 4.454, 4.41], [-3.78, 0.897, 4.401], [-0.002, 0.003, 4.409], [-1.256, 4.454, 4.404], [-2.52, 0.006, 4.4], [-6.296, 0.89, 4.405], [-2.517, 3.565, 4.415], [-1.26, 0.896, 4.416], [1.254, 4.452, 4.418], [-0.002, 3.56, 4.419], [-5.043, 2.665, 5.651], [-2.516, 6.226, 5.658], [-3.787, 1.792, 5.654], [-3.776, 5.362, 5.672], [-1.258, 5.35, 5.67], [-5.042, 6.226, 5.681], [-2.525, 2.663, 5.684], [-1.259, 1.8, 5.681], [-6.302, 1.791, 5.677], [-0.001, 6.227, 5.677], [1.258, 5.352, 5.689], [-0.003, 2.668, 5.694], [-5.031, 3.59, 6.824], [-1.261, 4.423, 6.873], [-5.041, 0.032, 6.858], [-3.79, 0.861, 6.863], [-3.76, 4.451, 6.896], [-2.523, 0.037, 6.901], [-6.299, 0.866, 6.906], [-2.532, 3.58, 6.952], [-1.266, 0.89, 6.938], [0.001, 0.017, 6.944], [1.279, 4.417, 6.977], [-0.013, 3.576, 6.983], [1.102, 6.13, 8.514], [-2.817, 1.529, 8.546], [0.132, 1.805, 8.566], [-3.404, 6.598, 8.635], [-4.652, 3.906, 8.736], [-1.385, 4.115, 8.858], [-1.214, 6.555, 9.872], [-5.149, 1.62, 9.886], [0.82, 3.703, 10.055], [-1.519, 0.639, 10.402], [-5.015, 5.559, 10.45], [-3.134, 2.996, 10.531], [-2.75, 5.214, 11.496], [-6.771, 0.58, 11.428], [-0.946, 2.818, 11.606], [0.35, 5.613, 11.625], [-3.691, 0.91, 11.83], [-5.27, 3.357, 11.939], [-3.061, 2.998, 13.007], [-4.953, 5.644, 12.921], [-1.394, 0.696, 12.916], [0.657, 2.108, 13.472], [-1.158, 4.581, 13.38], [-2.83, 6.97, 13.419], [-4.679, 1.987, 14.714], [1.068, 4.365, 14.558], [-0.532, 6.741, 14.502], [-3.341, 4.804, 14.671], [-7.489, 0.048, 14.881], [-1.536, 2.423, 14.825], [-1.119, 4.676, 15.915], [-2.668, 6.937, 15.963], [0.694, 2.207, 16.006], [-4.957, 3.79, 16.379], [0.931, 6.095, 16.468], [-3.064, 1.143, 16.464]]}, "structure_relaxed_in_r2scan": {"lattice_angstrom": [[2.518, 7.121, 0.0], [-7.553, 0.0, 0.0], [-2.926, -2.957, 29.338]], "species": ["Ti", "Ti", "Ti", "Ti", "Ti", "Ti", "Ni", "Ni", "Ni", "Ni", "Ni", "Ni", "Ti", "Ti", "Ti", "Ti", "Ti", "Ti", "C", "C", "C", "C", "C", "C", "C", "C", "C", "C", "C", "C", "C", "C", "C", "C", "C", "C", "C", "C", "C", "C", "C", "C", "C", "C", "C", "C", "C", "C", "C", "C", "C", "C", "C", "C", "C", "C", "C", "C", "C", "C", "C", "C", "C", "C", "C", "C", "C", "C", "C", "C", "C", "C", "C", "C", "C", "C", "C", "C", "C", "C", "C", "C", "C", "C", "C", "C", "C", "C", "C", "C", "C", "C", "C", "C", "C", "C", "C", "C", "C", "C", "C", "C", "C", "C", "C", "C", "C", "C", "C", "C", "C", "C", "C", "C", "C", "C", "C", "C", "C", "C", "C", "C", "C", "C", "C", "C", "C", "C", "C", "C", "C", "C", "C", "C", "C", "C", "C", "C", "C", "C", "C", "C", "C", "C", "C", "C", "C", "C", "C", "C", "C", "C", "C", "C", "C", "C", "C", "C", "C", "C", "C", "C", "Ti", "Ti", "Ti", "Ti", "Ti", "Ti", "Ni", "Ni", "Ni", "Ni", "Ni", "Ni", "Ti", "Ti", "Ti", "Ti", "Ti", "Ti", "Ni", "Ni", "Ni", "Ni", "Ni", "Ni", "Ti", "Ti", "Ti", "Ti", "Ti", "Ti", "Ni", "Ni", "Ni", "Ni", "Ni", "Ni"], "cartesian_positions_angstrom": [[0.268, 6.442, -11.817], [-3.919, 1.714, -11.734], [-5.551, 4.082, -11.747], [-4.082, 6.931, -11.514], [-0.74, 2.139, -11.474], [-2.381, 4.528, -11.52], [-1.882, 6.716, -10.483], [-0.117, 4.283, -10.458], [-6.085, 2.007, -10.385], [1.823, 5.858, -9.98], [-2.371, 1.019, -9.91], [-3.982, 3.39, -9.894], [-3.547, 5.62, -8.815], [-0.376, 5.932, -8.713], [-1.741, 3.157, -8.676], [-0.153, 0.801, -8.509], [-4.738, 1.139, -8.533], [-6.207, 3.639, -8.467], [1.249, 5.347, -6.953], [-5.022, 6.211, -6.977], [-0.008, 2.66, -6.944], [-6.296, 1.78, -6.933], [-2.5, 6.232, -6.918], [-5.029, 2.627, -6.908], [-1.258, 1.811, -6.91], [-1.287, 5.337, -6.892], [-3.75, 1.822, -6.853], [-2.517, 2.643, -6.847], [-3.77, 5.377, -6.85], [0.01, 6.199, -6.828], [-5.035, 3.57, -5.68], [1.261, 4.44, -5.682], [-5.031, 0.02, -5.684], [0.006, 3.572, -5.678], [0.007, 0.004, -5.696], [-6.295, 0.88, -5.674], [-3.773, 4.441, -5.675], [-1.251, 0.877, -5.676], [-1.263, 4.435, -5.678], [-2.517, 3.568, -5.655], [-2.515, 0.011, -5.663], [-3.772, 0.888, -5.654], [-5.035, 6.23, -4.418], [-0.004, 2.67, -4.413], [-6.296, 1.783, -4.415], [-2.519, 6.231, -4.413], [-5.033, 2.67, -4.41], [1.26, 5.344, -4.412], [-3.78, 5.342, -4.406], [-1.257, 5.341, -4.406], [-1.26, 1.781, -4.406], [0.003, 6.233, -4.4], [-2.517, 2.672, -4.396], [-3.775, 1.783, -4.394], [-2.518, 0.0, -3.147], [-1.259, 4.451, -3.147], [-2.518, 3.561, -3.147], [-3.777, 0.89, -3.147], [-7.553, 0.0, -3.147], [1.259, 4.451, -3.147], [0.0, 3.561, -3.147], [-1.259, 0.89, -3.147], [-5.036, 0.0, -3.147], [-3.777, 4.451, -3.147], [-5.036, 3.561, -3.147], [-6.294, 0.89, -3.147], [-1.259, 1.78, -1.888], [0.0, 6.231, -1.888], [-1.259, 5.341, -1.888], [-2.518, 2.67, -1.888], [-6.294, 1.78, -1.888], [-5.036, 6.231, -1.888], [1.259, 5.341, -1.888], [0.0, 2.67, -1.888], [-3.777, 1.78, -1.888], [-2.518, 6.231, -1.888], [-3.777, 5.341, -1.888], [-5.036, 2.67, -1.888], [0.0, 3.561, -0.629], [-1.259, 0.89, -0.629], [-2.518, 0.0, -0.629], [-1.259, 4.451, -0.629], [-5.036, 3.561, -0.629], [-6.294, 0.89, -0.629], [0.0, 0.0, -0.629], [1.259, 4.451, -0.629], [-2.518, 3.561, -0.629], [-3.777, 0.89, -0.629], [-5.036, 0.0, -0.629], [-3.777, 4.451, -0.629], [1.259, 5.341, 0.629], [0.0, 2.67, 0.629], [-1.259, 1.78, 0.629], [0.0, 6.231, 0.629], [-3.777, 5.341, 0.629], [-5.036, 2.67, 0.629], [-6.294, 1.78, 0.629], [-5.036, 6.231, 0.629], [-1.259, 5.341, 0.629], [-2.518, 2.67, 0.629], [-3.777, 1.78, 0.629], [-2.518, 6.231, 0.629], [-7.553, 0.0, 1.888], [1.259, 4.451, 1.888], [0.0, 3.561, 1.888], [-1.259, 0.89, 1.888], [-5.036, 0.0, 1.888], [-3.777, 4.451, 1.888], [-5.036, 3.561, 1.888], [-6.294, 0.89, 1.888], [-2.518, 0.0, 1.888], [-1.259, 4.451, 1.888], [-2.518, 3.561, 1.888], [-3.777, 0.89, 1.888], [-6.294, 1.78, 3.147], [-5.036, 6.231, 3.147], [1.259, 5.341, 3.147], [0.0, 2.67, 3.147], [-3.777, 1.78, 3.147], [-2.518, 6.231, 3.147], [-3.777, 5.341, 3.147], [-5.036, 2.67, 3.147], [-1.259, 1.78, 3.147], [0.0, 6.231, 3.147], [-1.259, 5.341, 3.147], [-2.518, 2.67, 3.147], [-5.039, -0.001, 4.395], [-5.037, 3.558, 4.399], [-3.78, 4.453, 4.41], [-3.779, 0.884, 4.394], [0.002, -0.001, 4.415], [-1.255, 4.447, 4.404], [-2.52, 0.0, 4.409], [-6.296, 0.889, 4.406], [-2.518, 3.56, 4.411], [-1.258, 0.887, 4.413], [1.261, 4.45, 4.412], [0.003, 3.564, 4.416], [-5.038, 2.66, 5.662], [-2.515, 6.225, 5.656], [-3.781, 1.784, 5.65], [-3.771, 5.361, 5.68], [-1.26, 5.349, 5.672], [-5.042, 6.219, 5.681], [-2.52, 2.65, 5.681], [-1.254, 1.79, 5.672], [-6.302, 1.794, 5.676], [-0.001, 6.222, 5.679], [1.256, 5.351, 5.684], [-0.005, 2.669, 5.694], [-5.046, 3.592, 6.828], [-1.267, 4.415, 6.848], [-5.036, 0.03, 6.847], [-3.803, 0.852, 6.85], [-3.75, 4.455, 6.892], [-2.526, 0.044, 6.908], [-6.297, 0.859, 6.909], [-2.538, 3.56, 6.915], [-1.262, 0.893, 6.933], [0.003, 0.013, 6.944], [1.27, 4.446, 6.955], [-0.013, 3.584, 6.976], [1.161, 6.152, 8.468], [-2.822, 1.532, 8.533], [0.145, 1.868, 8.508], [-3.304, 6.632, 8.673], [-4.673, 3.862, 8.715], [-1.501, 4.174, 8.814], [-1.068, 6.401, 9.893], [-5.196, 1.651, 9.909], [0.68, 3.932, 9.98], [-1.482, 0.66, 10.386], [-4.933, 5.508, 10.46], [-3.167, 3.074, 10.482], [-2.67, 5.26, 11.52], [-6.828, 0.529, 11.474], [-0.97, 2.856, 11.514], [0.498, 5.706, 11.746], [-3.65, 0.952, 11.733], [-5.32, 3.346, 11.817], [-3.116, 3.104, 12.957], [-4.837, 5.546, 12.942], [-1.428, 0.741, 12.911], [0.611, 2.201, 13.397], [-1.087, 4.571, 13.379], [-2.769, 6.972, 13.382], [-4.729, 1.995, 14.589], [1.128, 4.378, 14.569], [-0.544, 6.741, 14.547], [-3.251, 4.833, 14.748], [-7.435, 0.088, 14.79], [-1.554, 2.451, 14.768], [-1.038, 4.628, 15.941], [-2.692, 6.978, 15.956], [0.661, 2.258, 15.96], [-4.862, 3.725, 16.38], [1.002, 6.088, 16.427], [-3.143, 1.284, 16.396]]}}, {"contact_face": "(011)", "contact_strains_percent": [0.4, 0.1], "area_angstrom2": 53.8, "formula": "C144Ni24Ti30", "electron_barrier_eV": 4.36, "hole_barrier_eV": 0.94, "interface_energy_J_per_m2": 2.92, "k_mesh": [4, 4, 1], "largest_force_eV_per_angstrom": 0.2, "relaxation_settled": true, "thickest_mixed_layer_angstrom": 0.0, "contact_atoms": 54, "contact_atoms_over_3.6_angstrom_from_the_semiconductors": 34, "structure_from_the_learned_potential": {"lattice_angstrom": [[-2.518, 7.121, 0.0], [-7.553, 0.0, 0.0], [3.782, -1.765, 29.393]], "species": ["Ti", "Ti", "Ti", "Ti", "Ti", "Ti", "Ni", "Ni", "Ni", "Ni", "Ni", "Ni", "Ti", "Ti", "Ti", "Ti", "Ti", "Ti", "C", "C", "C", "C", "C", "C", "C", "C", "C", "C", "C", "C", "C", "C", "C", "C", "C", "C", "C", "C", "C", "C", "C", "C", "C", "C", "C", "C", "C", "C", "C", "C", "C", "C", "C", "C", "C", "C", "C", "C", "C", "C", "C", "C", "C", "C", "C", "C", "C", "C", "C", "C", "C", "C", "C", "C", "C", "C", "C", "C", "C", "C", "C", "C", "C", "C", "C", "C", "C", "C", "C", "C", "C", "C", "C", "C", "C", "C", "C", "C", "C", "C", "C", "C", "C", "C", "C", "C", "C", "C", "C", "C", "C", "C", "C", "C", "C", "C", "C", "C", "C", "C", "C", "C", "C", "C", "C", "C", "C", "C", "C", "C", "C", "C", "C", "C", "C", "C", "C", "C", "C", "C", "C", "C", "C", "C", "C", "C", "C", "C", "C", "C", "C", "C", "C", "C", "C", "C", "C", "C", "C", "C", "C", "C", "Ti", "Ti", "Ti", "Ti", "Ti", "Ti", "Ni", "Ni", "Ni", "Ni", "Ni", "Ni", "Ti", "Ti", "Ti", "Ti", "Ti", "Ti", "Ni", "Ni", "Ni", "Ni", "Ni", "Ni", "Ti", "Ti", "Ti", "Ti", "Ti", "Ti", "Ni", "Ni", "Ni", "Ni", "Ni", "Ni"], "cartesian_positions_angstrom": [[-3.516, 1.567, -11.871], [-7.693, 6.288, -11.864], [-1.645, 3.859, -11.674], [-7.854, 1.047, -11.609], [-4.584, 5.907, -11.466], [-6.098, 3.459, -11.473], [-5.675, 1.24, -10.516], [-3.819, 3.786, -10.45], [-2.288, 5.996, -10.412], [-2.047, 1.994, -10.034], [-6.188, 6.962, -9.902], [-7.638, 4.781, -9.888], [-7.422, 2.331, -8.844], [-4.148, 2.129, -8.727], [-5.42, 4.82, -8.638], [-1.4, 0.032, -8.58], [-8.519, 6.873, -8.55], [-2.369, 4.358, -8.524], [-1.249, 1.788, -6.982], [-2.539, 2.638, -6.976], [-3.783, 5.354, -6.945], [-2.515, 6.228, -6.939], [-6.285, 1.794, -6.948], [-5.036, 6.206, -6.907], [-8.81, 5.374, -6.904], [-5.055, 2.666, -6.893], [-7.542, 6.203, -6.868], [-6.292, 5.368, -6.857], [-7.555, 2.64, -6.867], [-3.78, 1.804, -6.819], [-2.531, 3.563, -5.684], [-1.256, 0.887, -5.688], [-3.782, 4.441, -5.681], [-6.298, 0.875, -5.684], [-2.514, 0.017, -5.68], [-8.824, 4.438, -5.68], [-7.56, 0.009, -5.674], [-5.046, 3.574, -5.667], [-7.557, 3.575, -5.675], [-6.297, 4.45, -5.651], [-7.559, 7.121, -5.647], [-3.785, 0.873, -5.648], [-1.256, 1.788, -4.417], [-6.298, 1.783, -4.419], [-2.52, 2.663, -4.414], [-3.78, 5.343, -4.413], [-5.035, 6.234, -4.412], [-2.521, 6.226, -4.408], [-5.038, 2.667, -4.406], [-7.553, 2.677, -4.41], [-8.816, 5.341, -4.407], [-7.555, 6.225, -4.393], [-6.292, 5.343, -4.394], [-3.779, 1.778, -4.396], [-7.553, 3.561, -3.147], [-1.259, 0.89, -3.147], [-5.036, 0.0, -3.147], [-8.812, 4.451, -3.147], [-5.036, 3.561, -3.147], [-6.294, 0.89, -3.147], [-2.518, 0.0, -3.147], [-6.294, 4.451, -3.147], [-2.518, 3.561, -3.147], [-3.777, 0.89, -3.147], [0.0, 0.0, -3.147], [-3.777, 4.451, -3.147], [-6.294, 5.341, -1.888], [-7.553, 2.67, -1.888], [-3.777, 1.78, -1.888], [-7.553, 6.231, -1.888], [-3.777, 5.341, -1.888], [-5.036, 2.67, -1.888], [-1.259, 1.78, -1.888], [-5.036, 6.231, -1.888], [-8.812, 5.341, -1.888], [-2.518, 2.67, -1.888], [-6.294, 1.78, -1.888], [-2.518, 6.231, -1.888], [-2.518, 0.0, -0.629], [-6.294, 4.451, -0.629], [-2.518, 3.561, -0.629], [-3.777, 0.89, -0.629], [-7.553, 0.0, -0.629], [-3.777, 4.451, -0.629], [-7.553, 3.561, -0.629], [-1.259, 0.89, -0.629], [-5.036, 0.0, -0.629], [-8.812, 4.451, -0.629], [-5.036, 3.561, -0.629], [-6.294, 0.89, -0.629], [-1.259, 1.78, 0.629], [-5.036, 6.231, 0.629], [-8.812, 5.341, 0.629], [-2.518, 2.67, 0.629], [-6.294, 1.78, 0.629], [-2.518, 6.231, 0.629], [-6.294, 5.341, 0.629], [-7.553, 2.67, 0.629], [-3.777, 1.78, 0.629], [-7.553, 6.231, 0.629], [-3.777, 5.341, 0.629], [-5.036, 2.67, 0.629], [-7.553, 3.561, 1.888], [-1.259, 0.89, 1.888], [-5.036, 0.0, 1.888], [-8.812, 4.451, 1.888], [-5.036, 3.561, 1.888], [-6.294, 0.89, 1.888], [-2.518, 0.0, 1.888], [-6.294, 4.451, 1.888], [-2.518, 3.561, 1.888], [-3.777, 0.89, 1.888], [0.0, 0.0, 1.888], [-3.777, 4.451, 1.888], [-6.294, 5.341, 3.147], [-7.553, 2.67, 3.147], [-3.777, 1.78, 3.147], [-7.553, 6.231, 3.147], [-3.777, 5.341, 3.147], [-5.036, 2.67, 3.147], [-1.259, 1.78, 3.147], [-5.036, 6.231, 3.147], [-8.812, 5.341, 3.147], [-2.518, 2.67, 3.147], [-6.294, 1.78, 3.147], [-2.518, 6.231, 3.147], [-6.297, 4.449, 4.396], [-2.513, 0.003, 4.389], [-5.036, 3.56, 4.416], [-3.775, 0.888, 4.393], [-5.045, 0.003, 4.407], [-1.256, 0.892, 4.402], [-7.556, -0.002, 4.413], [-3.774, 4.445, 4.411], [-2.519, 3.547, 4.408], [-7.558, 3.561, 4.42], [-6.302, 0.893, 4.41], [-8.819, 4.44, 4.411], [-6.29, 5.353, 5.652], [-5.038, 6.231, 5.646], [-3.785, 1.782, 5.654], [-5.035, 2.656, 5.675], [-2.519, 2.65, 5.676], [-6.296, 1.79, 5.683], [-3.785, 5.351, 5.681], [-7.557, 6.216, 5.676], [-2.515, 6.212, 5.678], [-7.546, 2.664, 5.693], [-8.813, 5.34, 5.685], [-1.251, 1.786, 5.679], [-6.291, 4.418, 6.821], [-3.782, 0.858, 6.86], [-2.519, 3.585, 6.874], [-2.529, 0.026, 6.864], [-5.019, 3.56, 6.896], [-1.266, 0.856, 6.906], [-5.04, 0.022, 6.907], [-6.294, 0.876, 6.944], [-3.792, 4.433, 6.951], [-0.008, 0.001, 6.938], [-7.535, 3.593, 6.983], [-8.827, 4.442, 6.983], [-7.708, 1.876, 8.516], [-4.078, 6.485, 8.554], [-8.682, 6.204, 8.575], [-4.662, 1.412, 8.638], [-5.912, 4.103, 8.733], [-2.647, 3.892, 8.859], [-2.465, 1.437, 9.891], [-6.41, 6.387, 9.897], [-8.013, 4.276, 10.037], [-0.244, 0.244, 10.413], [-6.274, 2.445, 10.455], [-4.393, 5.008, 10.527], [-3.991, 2.785, 11.479], [-5.492, 0.322, 11.455], [-2.216, 5.187, 11.612], [-0.899, 2.388, 11.65], [-4.91, 7.076, 11.866], [-6.552, 4.662, 11.886], [-0.099, 0.235, 12.927], [-6.137, 2.411, 12.93], [-4.382, 4.904, 12.999], [-2.431, 3.381, 13.403], [-8.163, 5.893, 13.44], [-4.015, 1.089, 13.441], [-1.723, 1.263, 14.594], [-7.706, 3.644, 14.525], [-5.992, 6.022, 14.664], [-6.15, 0.826, 14.871], [-4.578, 3.208, 14.783], [-2.815, 5.569, 14.743], [-8.196, 5.708, 15.96], [-3.868, 1.096, 15.991], [-2.291, 3.382, 15.952], [-7.729, 2.05, 16.464], [-6.203, 4.231, 16.464], [-4.418, 6.717, 16.406]]}, "structure_relaxed_in_r2scan": {"lattice_angstrom": [[-2.518, 7.121, 0.0], [-7.553, 0.0, 0.0], [3.806, -1.821, 29.335]], "species": ["Ti", "Ti", "Ti", "Ti", "Ti", "Ti", "Ni", "Ni", "Ni", "Ni", "Ni", "Ni", "Ti", "Ti", "Ti", "Ti", "Ti", "Ti", "C", "C", "C", "C", "C", "C", "C", "C", "C", "C", "C", "C", "C", "C", "C", "C", "C", "C", "C", "C", "C", "C", "C", "C", "C", "C", "C", "C", "C", "C", "C", "C", "C", "C", "C", "C", "C", "C", "C", "C", "C", "C", "C", "C", "C", "C", "C", "C", "C", "C", "C", "C", "C", "C", "C", "C", "C", "C", "C", "C", "C", "C", "C", "C", "C", "C", "C", "C", "C", "C", "C", "C", "C", "C", "C", "C", "C", "C", "C", "C", "C", "C", "C", "C", "C", "C", "C", "C", "C", "C", "C", "C", "C", "C", "C", "C", "C", "C", "C", "C", "C", "C", "C", "C", "C", "C", "C", "C", "C", "C", "C", "C", "C", "C", "C", "C", "C", "C", "C", "C", "C", "C", "C", "C", "C", "C", "C", "C", "C", "C", "C", "C", "C", "C", "C", "C", "C", "C", "C", "C", "C", "C", "C", "C", "Ti", "Ti", "Ti", "Ti", "Ti", "Ti", "Ni", "Ni", "Ni", "Ni", "Ni", "Ni", "Ti", "Ti", "Ti", "Ti", "Ti", "Ti", "Ni", "Ni", "Ni", "Ni", "Ni", "Ni", "Ti", "Ti", "Ti", "Ti", "Ti", "Ti", "Ni", "Ni", "Ni", "Ni", "Ni", "Ni"], "cartesian_positions_angstrom": [[-3.505, 1.578, -11.806], [-7.696, 6.305, -11.73], [-1.78, 3.946, -11.758], [-7.858, 1.093, -11.512], [-4.518, 5.882, -11.478], [-6.16, 3.491, -11.515], [-5.658, 1.301, -10.48], [-3.892, 3.74, -10.458], [-2.311, 6.016, -10.383], [-1.945, 2.174, -9.974], [-6.145, 7.002, -9.907], [-7.767, 4.623, -9.894], [-7.317, 2.4, -8.81], [-4.148, 2.092, -8.716], [-5.522, 4.864, -8.679], [-1.414, 0.092, -8.506], [-8.513, 6.876, -8.527], [-2.434, 4.382, -8.466], [-1.25, 1.803, -6.973], [-2.534, 2.661, -6.956], [-3.786, 5.354, -6.941], [-2.518, 6.231, -6.931], [-6.28, 1.776, -6.915], [-5.04, 6.195, -6.908], [-8.806, 5.382, -6.907], [-5.067, 2.669, -6.889], [-7.53, 6.188, -6.851], [-6.301, 5.364, -6.846], [-7.548, 2.632, -6.847], [-3.771, 1.807, -6.831], [-2.525, 3.568, -5.685], [-1.256, 0.887, -5.692], [-3.781, 4.438, -5.678], [-6.29, 0.872, -5.678], [-2.515, 0.013, -5.679], [-8.819, 4.441, -5.676], [-7.556, 0.01, -5.671], [-5.048, 3.574, -5.678], [-7.555, 3.569, -5.676], [-6.298, 4.445, -5.649], [-7.551, 7.123, -5.653], [-3.779, 0.881, -5.661], [-1.258, 1.786, -4.416], [-6.294, 1.782, -4.41], [-2.519, 2.669, -4.41], [-3.774, 5.341, -4.414], [-5.031, 6.229, -4.408], [-2.519, 6.23, -4.411], [-5.032, 2.67, -4.407], [-7.553, 2.672, -4.404], [-8.812, 5.345, -4.407], [-7.552, 6.228, -4.394], [-6.293, 5.344, -4.393], [-3.775, 1.778, -4.398], [-7.553, 3.561, -3.147], [-1.259, 0.89, -3.147], [-5.036, 0.0, -3.147], [-8.812, 4.451, -3.147], [-5.036, 3.561, -3.147], [-6.294, 0.89, -3.147], [-2.518, 0.0, -3.147], [-6.294, 4.451, -3.147], [-2.518, 3.561, -3.147], [-3.777, 0.89, -3.147], [0.0, 0.0, -3.147], [-3.777, 4.451, -3.147], [-6.294, 5.341, -1.888], [-7.553, 2.67, -1.888], [-3.777, 1.78, -1.888], [-7.553, 6.231, -1.888], [-3.777, 5.341, -1.888], [-5.036, 2.67, -1.888], [-1.259, 1.78, -1.888], [-5.036, 6.231, -1.888], [-8.812, 5.341, -1.888], [-2.518, 2.67, -1.888], [-6.294, 1.78, -1.888], [-2.518, 6.231, -1.888], [-2.518, 0.0, -0.629], [-6.294, 4.451, -0.629], [-2.518, 3.561, -0.629], [-3.777, 0.89, -0.629], [-7.553, 0.0, -0.629], [-3.777, 4.451, -0.629], [-7.553, 3.561, -0.629], [-1.259, 0.89, -0.629], [-5.036, 0.0, -0.629], [-8.812, 4.451, -0.629], [-5.036, 3.561, -0.629], [-6.294, 0.89, -0.629], [-1.259, 1.78, 0.629], [-5.036, 6.231, 0.629], [-8.812, 5.341, 0.629], [-2.518, 2.67, 0.629], [-6.294, 1.78, 0.629], [-2.518, 6.231, 0.629], [-6.294, 5.341, 0.629], [-7.553, 2.67, 0.629], [-3.777, 1.78, 0.629], [-7.553, 6.231, 0.629], [-3.777, 5.341, 0.629], [-5.036, 2.67, 0.629], [-7.553, 3.561, 1.888], [-1.259, 0.89, 1.888], [-5.036, 0.0, 1.888], [-8.812, 4.451, 1.888], [-5.036, 3.561, 1.888], [-6.294, 0.89, 1.888], [-2.518, 0.0, 1.888], [-6.294, 4.451, 1.888], [-2.518, 3.561, 1.888], [-3.777, 0.89, 1.888], [0.0, 0.0, 1.888], [-3.777, 4.451, 1.888], [-6.294, 5.341, 3.147], [-7.553, 2.67, 3.147], [-3.777, 1.78, 3.147], [-7.553, 6.231, 3.147], [-3.777, 5.341, 3.147], [-5.036, 2.67, 3.147], [-1.259, 1.78, 3.147], [-5.036, 6.231, 3.147], [-8.812, 5.341, 3.147], [-2.518, 2.67, 3.147], [-6.294, 1.78, 3.147], [-2.518, 6.231, 3.147], [-6.298, 4.449, 4.395], [-2.517, 0.004, 4.394], [-5.037, 3.564, 4.405], [-3.776, 0.889, 4.396], [-5.038, 0.004, 4.407], [-1.26, 0.891, 4.409], [-7.556, 0.002, 4.41], [-3.775, 4.451, 4.412], [-2.516, 3.562, 4.402], [-7.556, 3.562, 4.411], [-6.298, 0.889, 4.414], [-8.814, 4.45, 4.418], [-6.294, 5.345, 5.659], [-5.044, 6.23, 5.652], [-3.778, 1.788, 5.653], [-5.027, 2.659, 5.676], [-2.522, 2.664, 5.673], [-6.292, 1.793, 5.678], [-3.783, 5.364, 5.679], [-7.553, 6.22, 5.678], [-2.514, 6.223, 5.67], [-7.549, 2.662, 5.684], [-8.814, 5.349, 5.695], [-1.258, 1.793, 5.679], [-6.301, 4.422, 6.83], [-3.772, 0.865, 6.846], [-2.525, 3.599, 6.847], [-2.542, 0.043, 6.85], [-5.005, 3.561, 6.89], [-1.266, 0.849, 6.908], [-5.033, 0.036, 6.908], [-6.288, 0.878, 6.942], [-3.794, 4.455, 6.913], [-0.002, -0.0, 6.931], [-7.539, 3.569, 6.955], [-8.824, 4.428, 6.973], [-7.642, 1.852, 8.466], [-4.079, 6.478, 8.529], [-8.661, 6.14, 8.506], [-4.554, 1.37, 8.678], [-5.927, 4.141, 8.716], [-2.759, 3.831, 8.809], [-2.31, 1.608, 9.894], [-6.448, 6.353, 9.908], [-8.131, 4.061, 9.974], [-0.212, 0.218, 10.384], [-6.185, 2.493, 10.458], [-4.419, 4.931, 10.481], [-3.918, 2.742, 11.516], [-5.56, 0.352, 11.478], [-2.22, 5.141, 11.512], [-0.746, 2.289, 11.756], [-4.899, 7.049, 11.73], [-6.572, 4.656, 11.806], [-0.164, 0.127, 12.908], [-6.069, 2.469, 12.939], [-4.373, 4.882, 12.958], [-2.337, 3.419, 13.389], [-8.198, 5.787, 13.388], [-4.004, 1.039, 13.378], [-1.779, 1.247, 14.562], [-7.668, 3.625, 14.571], [-5.988, 6.001, 14.569], [-6.158, 0.788, 14.765], [-4.494, 3.167, 14.773], [-2.803, 5.534, 14.766], [-8.146, 5.747, 15.948], [-3.936, 0.995, 15.947], [-2.27, 3.373, 15.958], [-7.757, 1.943, 16.396], [-6.108, 4.286, 16.427], [-4.417, 6.652, 16.378]]}}, {"contact_face": "(001)", "contact_strains_percent": [3.5, 0.1], "area_angstrom2": 35.9, "formula": "C96Ni18Ti18", "electron_barrier_eV": 4.08, "hole_barrier_eV": 1.22, "interface_energy_J_per_m2": 3.05, "k_mesh": [6, 4, 1], "largest_force_eV_per_angstrom": 0.273, "relaxation_settled": true, "thickest_mixed_layer_angstrom": 0.0, "contact_atoms": 36, "contact_atoms_over_3.6_angstrom_from_the_semiconductors": 24, "structure_from_the_learned_potential": {"lattice_angstrom": [[5.035, 0.0, 0.0], [0.0, 7.121, 0.0], [1.294, 1.636, 28.87]], "species": ["Ni", "Ni", "Ni", "Ti", "Ti", "Ti", "Ti", "Ti", "Ti", "Ni", "Ni", "Ni", "C", "C", "C", "C", "C", "C", "C", "C", "C", "C", "C", "C", "C", "C", "C", "C", "C", "C", "C", "C", "C", "C", "C", "C", "C", "C", "C", "C", "C", "C", "C", "C", "C", "C", "C", "C", "C", "C", "C", "C", "C", "C", "C", "C", "C", "C", "C", "C", "C", "C", "C", "C", "C", "C", "C", "C", "C", "C", "C", "C", "C", "C", "C", "C", "C", "C", "C", "C", "C", "C", "C", "C", "C", "C", "C", "C", "C", "C", "C", "C", "C", "C", "C", "C", "C", "C", "C", "C", "C", "C", "C", "C", "C", "C", "C", "C", "Ni", "Ni", "Ni", "Ti", "Ti", "Ti", "Ti", "Ti", "Ti", "Ni", "Ni", "Ni", "Ni", "Ni", "Ni", "Ti", "Ti", "Ti", "Ti", "Ti", "Ti", "Ni", "Ni", "Ni"], "cartesian_positions_angstrom": [[4.532, 5.694, -11.436], [1.069, 3.398, -11.367], [2.572, 1.15, -11.27], [2.033, 5.81, -10.967], [3.599, 3.421, -10.777], [0.073, 0.932, -10.749], [4.925, 5.593, -8.935], [1.217, 3.125, -8.829], [2.546, 0.655, -8.678], [2.506, 5.225, -8.549], [3.786, 3.152, -8.407], [5.0, 0.824, -8.257], [2.513, 2.592, -6.925], [1.242, 1.778, -6.918], [1.24, 5.39, -6.922], [5.013, 6.254, -6.905], [3.747, 5.403, -6.894], [-0.006, 2.638, -6.887], [2.496, 6.241, -6.886], [3.778, 1.75, -6.875], [3.772, 4.439, -5.687], [1.243, 4.441, -5.698], [2.508, 3.559, -5.699], [-0.008, 3.567, -5.675], [1.246, 0.884, -5.656], [2.501, 0.02, -5.652], [-0.007, 0.007, -5.648], [3.77, 0.872, -5.639], [3.77, 5.337, -4.415], [2.511, 2.672, -4.413], [1.252, 5.335, -4.417], [2.51, 6.226, -4.402], [5.031, 6.226, -4.407], [-0.005, 2.675, -4.407], [1.253, 1.783, -4.404], [3.77, 1.783, -4.397], [0.0, 0.0, -3.147], [3.777, 4.451, -3.147], [0.0, 3.561, -3.147], [3.777, 0.89, -3.147], [2.518, 0.0, -3.147], [1.259, 4.451, -3.147], [2.518, 3.561, -3.147], [1.259, 0.89, -3.147], [1.259, 1.78, -1.888], [0.0, 6.231, -1.888], [1.259, 5.341, -1.888], [0.0, 2.67, -1.888], [3.777, 1.78, -1.888], [2.518, 6.231, -1.888], [3.777, 5.341, -1.888], [2.518, 2.67, -1.888], [2.518, 3.561, -0.629], [1.259, 0.89, -0.629], [2.518, 0.0, -0.629], [1.259, 4.451, -0.629], [0.0, 3.561, -0.629], [3.777, 0.89, -0.629], [0.0, 0.0, -0.629], [3.777, 4.451, -0.629], [3.777, 5.341, 0.629], [2.518, 2.67, 0.629], [3.777, 1.78, 0.629], [2.518, 6.231, 0.629], [1.259, 5.341, 0.629], [0.0, 2.67, 0.629], [1.259, 1.78, 0.629], [0.0, 6.231, 0.629], [0.0, 0.0, 1.888], [3.777, 4.451, 1.888], [0.0, 3.561, 1.888], [3.777, 0.89, 1.888], [2.518, 0.0, 1.888], [1.259, 4.451, 1.888], [2.518, 3.561, 1.888], [1.259, 0.89, 1.888], [1.259, 1.78, 3.147], [0.0, 6.231, 3.147], [1.259, 5.341, 3.147], [0.0, 2.67, 3.147], [3.777, 1.78, 3.147], [2.518, 6.231, 3.147], [3.777, 5.341, 3.147], [2.518, 2.67, 3.147], [2.513, 0.014, 4.407], [3.774, 4.448, 4.4], [1.256, 4.445, 4.404], [2.515, 3.554, 4.405], [5.036, 0.007, 4.408], [-0.001, 3.555, 4.412], [1.254, 0.903, 4.417], [3.779, 0.901, 4.415], [3.77, 5.357, 5.64], [2.512, 6.225, 5.644], [1.257, 5.346, 5.656], [0.001, 6.211, 5.656], [2.516, 2.665, 5.68], [1.262, 1.793, 5.7], [3.775, 1.792, 5.696], [-0.001, 2.674, 5.699], [3.764, 4.478, 6.876], [0.008, 7.113, 6.888], [3.79, 0.822, 6.896], [2.51, 3.596, 6.892], [2.522, 7.102, 6.906], [1.262, 0.846, 6.926], [1.26, 4.453, 6.921], [5.027, 3.636, 6.931], [2.538, 5.406, 8.257], [3.753, 3.077, 8.412], [5.024, 1.004, 8.551], [4.996, 5.575, 8.686], [1.285, 3.101, 8.83], [2.609, 0.638, 8.943], [2.42, 5.302, 10.747], [3.932, 2.811, 10.777], [0.459, 0.42, 10.97], [4.959, 5.085, 11.275], [1.428, 2.835, 11.368], [2.996, 0.539, 11.443], [1.516, 6.264, 12.918], [3.148, 4.021, 12.86], [4.675, 1.722, 12.953], [4.023, 6.356, 13.417], [0.619, 3.983, 13.494], [2.188, 1.596, 13.481], [1.597, 6.274, 15.393], [3.166, 3.886, 15.376], [4.796, 1.511, 15.457], [4.15, 6.145, 15.919], [0.641, 3.848, 16.009], [2.273, 1.602, 15.958]]}, "structure_relaxed_in_r2scan": {"lattice_angstrom": [[5.035, 0.0, 0.0], [0.0, 7.121, 0.0], [1.91, 0.735, 28.734]], "species": ["Ni", "Ni", "Ni", "Ti", "Ti", "Ti", "Ti", "Ti", "Ti", "Ni", "Ni", "Ni", "C", "C", "C", "C", "C", "C", "C", "C", "C", "C", "C", "C", "C", "C", "C", "C", "C", "C", "C", "C", "C", "C", "C", "C", "C", "C", "C", "C", "C", "C", "C", "C", "C", "C", "C", "C", "C", "C", "C", "C", "C", "C", "C", "C", "C", "C", "C", "C", "C", "C", "C", "C", "C", "C", "C", "C", "C", "C", "C", "C", "C", "C", "C", "C", "C", "C", "C", "C", "C", "C", "C", "C", "C", "C", "C", "C", "C", "C", "C", "C", "C", "C", "C", "C", "C", "C", "C", "C", "C", "C", "C", "C", "C", "C", "C", "C", "Ni", "Ni", "Ni", "Ti", "Ti", "Ti", "Ti", "Ti", "Ti", "Ni", "Ni", "Ni", "Ni", "Ni", "Ni", "Ti", "Ti", "Ti", "Ti", "Ti", "Ti", "Ni", "Ni", "Ni"], "cartesian_positions_angstrom": [[4.169, 6.233, -11.334], [0.684, 3.976, -11.273], [2.244, 1.738, -11.176], [1.672, 6.406, -10.878], [3.234, 3.962, -10.775], [-0.274, 1.478, -10.707], [4.889, 5.604, -8.888], [1.241, 3.182, -8.767], [2.641, 0.753, -8.6], [2.479, 5.264, -8.572], [3.809, 3.246, -8.467], [5.101, 0.761, -8.29], [2.553, 2.6, -6.934], [1.264, 1.78, -6.916], [1.259, 5.392, -6.915], [5.037, 6.259, -6.9], [3.752, 5.41, -6.886], [0.011, 2.652, -6.89], [2.516, 6.256, -6.888], [3.812, 1.755, -6.874], [3.778, 4.438, -5.703], [1.264, 4.444, -5.705], [2.525, 3.562, -5.695], [0.009, 3.575, -5.68], [1.258, 0.888, -5.653], [2.516, 0.026, -5.646], [0.002, 0.002, -5.64], [3.784, 0.873, -5.639], [3.777, 5.334, -4.415], [2.522, 2.671, -4.413], [1.265, 5.332, -4.413], [2.52, 6.222, -4.405], [5.04, 6.216, -4.4], [0.003, 2.677, -4.407], [1.26, 1.787, -4.405], [3.783, 1.783, -4.4], [0.0, 0.0, -3.147], [3.777, 4.451, -3.147], [0.0, 3.561, -3.147], [3.777, 0.89, -3.147], [2.518, 0.0, -3.147], [1.259, 4.451, -3.147], [2.518, 3.561, -3.147], [1.259, 0.89, -3.147], [1.259, 1.78, -1.888], [0.0, 6.231, -1.888], [1.259, 5.341, -1.888], [0.0, 2.67, -1.888], [3.777, 1.78, -1.888], [2.518, 6.231, -1.888], [3.777, 5.341, -1.888], [2.518, 2.67, -1.888], [2.518, 3.561, -0.629], [1.259, 0.89, -0.629], [2.518, 0.0, -0.629], [1.259, 4.451, -0.629], [0.0, 3.561, -0.629], [3.777, 0.89, -0.629], [0.0, 0.0, -0.629], [3.777, 4.451, -0.629], [3.777, 5.341, 0.629], [2.518, 2.67, 0.629], [3.777, 1.78, 0.629], [2.518, 6.231, 0.629], [1.259, 5.341, 0.629], [0.0, 2.67, 0.629], [1.259, 1.78, 0.629], [0.0, 6.231, 0.629], [0.0, 0.0, 1.888], [3.777, 4.451, 1.888], [0.0, 3.561, 1.888], [3.777, 0.89, 1.888], [2.518, 0.0, 1.888], [1.259, 4.451, 1.888], [2.518, 3.561, 1.888], [1.259, 0.89, 1.888], [1.259, 1.78, 3.147], [0.0, 6.231, 3.147], [1.259, 5.341, 3.147], [0.0, 2.67, 3.147], [3.777, 1.78, 3.147], [2.518, 6.231, 3.147], [3.777, 5.341, 3.147], [2.518, 2.67, 3.147], [2.518, 0.012, 4.403], [3.772, 4.448, 4.401], [1.262, 4.444, 4.404], [2.519, 3.555, 4.406], [5.036, 0.006, 4.409], [-0.001, 3.566, 4.408], [1.257, 0.896, 4.413], [3.779, 0.897, 4.415], [3.767, 5.362, 5.638], [2.514, 6.232, 5.646], [1.258, 5.346, 5.652], [0.001, 6.205, 5.654], [2.517, 2.657, 5.68], [1.259, 1.79, 5.701], [3.784, 1.795, 5.703], [-0.0, 2.675, 5.691], [3.75, 4.479, 6.873], [0.007, 7.106, 6.89], [3.804, 0.825, 6.884], [2.512, 3.585, 6.886], [2.519, 7.101, 6.904], [1.264, 0.846, 6.91], [1.259, 4.453, 6.916], [5.008, 3.636, 6.928], [2.456, 5.485, 8.282], [3.743, 3.02, 8.457], [5.072, 1.0, 8.557], [4.916, 5.497, 8.623], [1.278, 3.074, 8.806], [2.67, 0.646, 8.901], [2.672, 4.943, 10.727], [4.192, 2.444, 10.785], [0.707, 0.022, 10.889], [5.195, 4.68, 11.19], [1.708, 2.436, 11.315], [3.243, 0.18, 11.384], [1.694, 5.958, 12.872], [3.407, 3.656, 12.847], [5.022, 1.266, 12.893], [4.228, 5.965, 13.363], [0.872, 3.619, 13.368], [2.517, 1.259, 13.416], [1.771, 5.889, 15.356], [3.434, 3.538, 15.387], [5.107, 1.187, 15.391], [4.302, 5.896, 15.87], [0.909, 3.487, 15.909], [2.594, 1.196, 15.898]]}}], "notes_on_the_results": {"notes": ["the search could add or remove atoms at the chemical potentials given, as if from a reservoir, and the interface energy includes what that gained; had the two crystals been their only source, with pure elements left over, the same cells would give 3.21 J/m², or less if those elements reacted in turn"]}, "run_times": ["structure search with the learned potential PET-MAD, 3 runs (132 to 198 atoms): 854 to 1,102 s each on 16 vCPUs (AMD EPYC, Intel Xeon).", "r²SCAN relaxation in our DFT code, 3 runs (132 to 198 atoms): 287 to 532 s each on 16 vCPUs (AMD EPYC, Intel Xeon).", "r²SCAN single point in our DFT code (198 atoms): 1,088 s on 16 vCPUs (Intel Xeon).", "r²SCAN single point in our DFT code, 2 runs (132 to 198 atoms): 84 to 133 s each on 16 vCPUs (AMD EPYC)."]}